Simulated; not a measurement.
{"material": "amorphous SiO₂/largely crystalline HfO₂ with an oxide layer of 50% Eu and 50% Lu, at 10.9×10¹⁴ cations/cm²", "family": "thinner and thicker dipole layers between amorphous silica and largely crystalline hafnia", "design": {"dopant": "Eu", "codopant": "Lu", "share": 50, "cations": 12}, "added_cations_1e14_per_cm2": {"Eu": 5.44, "Lu": 5.44}, "method": "Learned potentials made this structure. NEP89 quenched the two films, and PET-MAD relaxed them, and then, with every mass set to 25 u, melted the middle of the stack at 5000 K, held it at 3200 K for 4.5 ps, cooled it to 1400 K in 9 ps and then to 100 K, and relaxed it. r²SCAN in VASP at 420 eV (PAW, Γ point, dipole correction) then relaxed it for up to 12 steps, towards 0.12 eV/Å. Atoms tagged 0 stayed where the potentials put them, and those tagged 2 moved as one body. A threshold shift is the vacuum step of a blank, which is the same stack with a layer of HfO₂, less this stack's. The learned potential is poor for open 4f shells, so it melted Y in place of Eu, and only the DFT relaxation tells the two apart. There Eu is trivalent, with its 4f electrons held in the core, so their levels are left out of the gap. Our DFT code has no PAW file of Eu, Gd or Yb with 4f in the core, so VASP calculated these cells. The undoped ones are our DFT code's. The blank's layer has as many cations as this one. What HSE06 adds to the blank is taken from a blank with eight. No cell was tested for whether bonds still join the silica to the hafnia.", "check_against_measurements": "At this dose the method failed its check. With La, Al and Y, mean shifts from the blank were 0.37 V off, where predicting no shift gives 0.29, though the three came out in the measured order. From the stack with no layer, which wasn't the check's zero, they were 0.20 V off. The measured values were interpolated or scaled from other doses, and the other elements and quantities are unchecked at this one. No measured shift was compared for Eu. No measured shift was compared for Lu.", "limits": "There is no silicon channel, gate metal or fixed charge, and the layer was put at the interface by hand. The potentials have no explicit long-range electrostatics. PET-MAD's energies favour large dipoles more than r²SCAN's do, so it probably exaggerates differences between layers. The slab's free faces can set its gap. The melt's height is fixed by an assumed volume for each oxide, which the added thickness mostly repeats.", "note": "This is one small glass. Its step scatters from glass to glass by 0.6 to 1.2 V, depending on the layer, so only the mean of many is a prediction. A state's shares are of its weight inside VASP's PAW spheres, and another division would give other shares.", "zero_of_the_shifts": "The blank only adds HfO₂ to HfO₂, which should shift nothing, yet its vacuum step lies 0.41 ± 0.05 V from that of the stack with no layer, for an unknown cause. So the zero of these shifts is unsure by about that much, and those from the blank were mostly more negative than the measured ones.", "threshold_shift_of_all_cells_V": {"mean": -0.545, "standard_error": 0.083, "cells": 128, "mean_from_the_stack_with_no_layer": -0.135}, "r2SCAN": {"vacuum_step_hafnia_less_silica_eV": -2.189, "slab_gap_eV": 4.139, "highest_filled_state_shares": {"Si": 0.01, "O": 0.95, "Hf": 0.01, "Eu": 0.02, "Lu": 0.01}, "lowest_empty_state_shares": {"Si": 0.0, "O": 0.16, "Hf": 0.84, "Eu": 0.0, "Lu": 0.0}, "threshold_shift_V": 0.113, "largest_force_left_eV_per_angstrom": 0.418, "dopants": {"Eu": {"effective_coordination_number": 5.38, "oxygen_bond_angstrom": 2.311, "share_of_its_oxygens_on_Si": 0.63, "share_of_its_oxygens_on_Hf": 0.33}, "Lu": {"effective_coordination_number": 5.22, "oxygen_bond_angstrom": 2.182, "share_of_its_oxygens_on_Si": 0.2, "share_of_its_oxygens_on_Hf": 0.64}}, "Si_O_Si_bridges": 40, "oxygens_on_one_Si": 16, "O_O_bonds": 0}, "structure_from_the_learned_potentials": {"cell_angstrom": [10.5, 10.5, 30.0], "elements": "Si Si Si O O Si O Si O O O O O Si O Si O Si O O O Si O O Si O O O O O Si Si Si O Si Si O Si O O O O Si O Si O O O O O Si Si O O O Si Si O O O Si O O Si O O O O O O O O Hf O O O Hf O O O O O O O O O O O Hf Hf O O O O Hf O Hf Hf Hf Hf Hf O O O O Hf O Hf O Hf Hf O O O O Hf O O Hf O Hf Hf Hf O O Hf Hf O Hf Hf O O O O Hf O O O O O O O O O Eu O O Lu O Lu Lu O O O Eu O O O Eu O O Lu O O O O Eu Eu O O Lu Eu O Lu", "tags": "100000100111101010100010000011111100110000011010001111111110111101101000122212212212222111111221112121211212122211211122211221112212212111221221111111111111111111111111111111", "positions_angstrom": [[5.03, 6.682, 13.536], [4.351, 6.326, 8.64], [2.448, 8.462, 7.791], [2.838, 4.144, 5.951], [7.627, 9.33, 5.094], [5.653, 1.527, 7.541], [5.266, 0.65, 8.806], [7.677, 0.293, 5.788], [6.146, 0.677, 6.221], [2.406, 5.518, 12.359], [8.644, 8.114, 14.752], [3.86, 6.232, 10.187], [6.498, 7.329, 13.579], [7.079, 5.138, 5.894], [7.987, 8.76, 12.05], [1.261, 4.443, 6.201], [1.304, 5.951, 9.876], [0.442, 7.311, 6.142], [4.001, 9.908, 10.744], [1.574, 8.473, 6.408], [0.241, 3.421, 5.4], [9.214, 2.897, 5.716], [10.009, 4.132, 12.115], [8.537, 1.519, 5.057], [8.112, 7.9, 5.724], [5.745, 7.101, 8.482], [7.882, 7.853, 7.345], [10.353, 6.924, 7.593], [9.487, 5.096, 9.538], [0.705, 0.007, 10.709], [8.613, 7.716, 10.984], [0.786, 8.896, 10.514], [6.448, 4.037, 12.277], [1.392, 8.41, 11.961], [7.291, 6.694, 8.334], [4.309, 4.074, 6.63], [7.635, 1.751, 15.533], [8.717, 2.047, 16.76], [3.362, 9.729, 8.139], [4.557, 2.524, 6.942], [8.149, 4.062, 5.332], [8.451, 0.153, 7.206], [8.473, 1.536, 8.074], [9.781, 8.444, 10.199], [3.853, 0.154, 9.353], [7.405, 5.312, 7.486], [1.566, 8.476, 9.174], [3.285, 7.091, 7.706], [7.002, 2.208, 8.144], [9.685, 7.836, 5.289], [7.55, 8.546, 13.595], [9.09, 4.98, 11.145], [7.71, 7.02, 9.856], [3.905, 7.738, 13.08], [0.616, 2.47, 10.353], [10.102, 1.246, 10.76], [2.198, 2.32, 10.59], [9.019, 1.176, 9.556], [2.555, 1.762, 12.094], [4.376, 4.826, 8.064], [2.558, 5.435, 10.747], [5.321, 5.23, 12.694], [2.862, 3.825, 10.609], [0.255, 5.635, 8.662], [0.984, 4.418, 7.821], [2.891, 1.461, 9.434], [7.019, 9.943, 14.211], [9.368, 2.627, 7.314], [9.457, 1.343, 12.224], [7.318, 6.586, 5.159], [1.026, 5.926, 5.564], [5.529, 4.662, 5.704], [3.831, 0.647, 18.848], [3.77, 6.33, 23.12], [6.257, 1.084, 24.879], [3.77, 9.829, 23.122], [5.963, 2.772, 20.781], [6.299, 6.33, 22.923], [1.052, 6.326, 22.944], [5.656, 8.054, 21.202], [6.256, 4.581, 24.877], [3.457, 1.076, 24.94], [5.491, 10.16, 19.016], [8.697, 8.078, 24.943], [1.011, 4.576, 24.9], [6.257, 8.086, 24.873], [9.026, 2.823, 23.128], [7.464, 1.376, 20.499], [6.338, 9.928, 20.766], [5.196, 6.637, 16.938], [9.06, 8.165, 17.401], [5.64, 8.594, 16.537], [10.392, 8.056, 21.32], [6.299, 9.837, 22.919], [2.308, 6.327, 24.523], [8.705, 0.658, 17.63], [1.367, 9.788, 20.874], [9.102, 6.495, 16.068], [10.144, 1.075, 23.423], [9.064, 4.454, 19.369], [7.55, 9.828, 24.507], [10.082, 2.665, 19.301], [1.053, 9.828, 22.942], [5.058, 4.626, 21.279], [2.437, 4.823, 20.41], [2.308, 2.826, 24.523], [10.337, 4.704, 21.064], [10.141, 4.575, 23.425], [4.015, 1.194, 16.942], [7.549, 6.328, 24.51], [2.308, 9.827, 24.524], [9.026, 9.826, 23.126], [4.321, 0.336, 14.074], [10.411, 0.981, 21.327], [6.301, 2.826, 22.92], [9.209, 0.807, 19.679], [4.532, 2.771, 19.317], [3.257, 6.456, 17.633], [7.549, 2.824, 24.509], [3.457, 8.077, 24.939], [4.888, 4.58, 23.404], [3.808, 4.702, 18.911], [6.378, 6.18, 20.73], [1.054, 2.821, 22.941], [3.772, 2.828, 23.124], [9.44, 8.006, 19.393], [1.433, 6.53, 20.875], [0.742, 7.058, 19.071], [4.887, 8.081, 23.401], [4.889, 1.079, 23.403], [8.239, 6.493, 19.944], [1.013, 8.078, 24.9], [8.695, 4.574, 24.941], [7.128, 6.128, 16.468], [10.142, 8.077, 23.425], [7.319, 4.186, 20.271], [2.894, 9.575, 17.955], [2.352, 0.962, 20.255], [1.013, 1.079, 24.9], [8.699, 1.074, 24.942], [9.736, 5.381, 17.748], [9.027, 6.327, 23.131], [3.456, 4.579, 24.938], [8.055, 3.268, 17.611], [6.828, 4.046, 15.784], [2.112, 3.693, 14.845], [2.302, 3.816, 17.823], [0.684, 4.273, 16.421], [5.034, 3.036, 14.695], [3.956, 9.81, 15.921], [1.756, 7.858, 17.287], [7.362, 3.516, 13.54], [5.01, 4.445, 17.114], [8.142, 9.459, 19.994], [9.521, 2.911, 13.733], [9.143, 4.707, 15.168], [0.693, 6.486, 15.726], [10.146, 2.359, 16.051], [1.791, 7.121, 13.771], [4.584, 6.165, 15.016], [5.024, 0.987, 21.314], [6.118, 1.441, 13.754], [2.299, 8.694, 15.247], [2.53, 8.172, 20.93], [5.488, 2.754, 12.033], [0.129, 9.8, 19.284], [3.473, 3.578, 13.044], [7.635, 9.554, 16.389], [7.498, 4.508, 11.144], [9.174, 6.471, 11.849], [1.22, 2.898, 20.725], [3.037, 10.0, 12.536], [5.365, 6.173, 19.032], [3.618, 3.093, 16.242]]}, "structure_after_r2SCAN": {"cell_angstrom": [10.5, 10.5, 30.0], "elements": "Si Si Si O O Si O Si O O O O O Si O Si O Si O O O Si O O Si O O O O O Si Si Si O Si Si O Si O O O O Si O Si O O O O O Si Si O O O Si Si O O O Si O O Si O O O O O O O O Hf O O O Hf O O O O O O O O O O O Hf Hf O O O O Hf O Hf Hf Hf Hf Hf O O O O Hf O Hf O Hf Hf O O O O Hf O O Hf O Hf Hf Hf O O Hf Hf O Hf Hf O O O O Hf O O O O O O O O O Eu O O Lu O Lu Lu O O O Eu O O O Eu O O Lu O O O O Eu Eu O O Lu Eu O Lu", "tags": "100000100111101010100010000011111100110000011010001111111110111101101000122212212212222111111221112121211212122211211122211221112212212111221221111111111111111111111111111111", "positions_angstrom": [[5.02, 6.656, 13.445], [4.351, 6.326, 8.64], [2.448, 8.462, 7.791], [2.838, 4.144, 5.951], [7.627, 9.33, 5.094], [5.653, 1.527, 7.541], [5.273, 0.652, 8.812], [7.677, 0.293, 5.788], [6.146, 0.677, 6.221], [2.396, 5.503, 12.309], [8.598, 8.134, 14.676], [3.854, 6.233, 10.18], [6.471, 7.36, 13.445], [7.079, 5.138, 5.894], [8.005, 8.806, 11.986], [1.261, 4.443, 6.201], [1.279, 5.975, 9.857], [0.442, 7.311, 6.142], [3.986, 9.931, 10.746], [1.574, 8.473, 6.408], [0.241, 3.421, 5.4], [9.214, 2.897, 5.716], [10.059, 4.149, 12.061], [8.537, 1.519, 5.057], [8.112, 7.9, 5.724], [5.745, 7.101, 8.482], [7.882, 7.853, 7.345], [10.353, 6.924, 7.593], [9.474, 5.097, 9.501], [0.693, -0.003, 10.661], [8.597, 7.709, 10.953], [0.745, 8.886, 10.468], [6.432, 4.003, 12.172], [1.295, 8.38, 11.927], [7.291, 6.694, 8.334], [4.309, 4.074, 6.63], [7.614, 1.768, 15.447], [8.649, 2.078, 16.707], [3.362, 9.729, 8.139], [4.557, 2.524, 6.942], [8.149, 4.062, 5.332], [8.451, 0.153, 7.206], [8.473, 1.536, 8.074], [9.755, 8.416, 10.134], [3.854, 0.16, 9.342], [7.405, 5.312, 7.486], [1.564, 8.473, 9.161], [3.285, 7.091, 7.706], [7.002, 2.208, 8.144], [9.685, 7.836, 5.289], [7.524, 8.584, 13.512], [9.091, 4.969, 11.103], [7.684, 6.986, 9.861], [3.857, 7.689, 13.047], [0.579, 2.458, 10.247], [10.092, 1.237, 10.715], [2.159, 2.336, 10.5], [8.973, 1.159, 9.556], [2.469, 1.78, 12.017], [4.376, 4.826, 8.064], [2.537, 5.44, 10.7], [5.338, 5.215, 12.601], [2.822, 3.835, 10.515], [0.242, 5.637, 8.642], [0.984, 4.418, 7.821], [2.885, 1.466, 9.377], [6.98, 9.981, 14.124], [9.368, 2.627, 7.314], [9.47, 1.315, 12.185], [7.318, 6.586, 5.159], [1.026, 5.926, 5.564], [5.529, 4.662, 5.704], [3.797, 0.666, 18.819], [3.693, 6.33, 22.939], [6.181, 1.083, 24.698], [3.694, 9.829, 22.94], [5.911, 2.77, 20.626], [6.223, 6.33, 22.741], [0.976, 6.326, 22.762], [5.571, 8.065, 21.044], [6.18, 4.581, 24.695], [3.381, 1.076, 24.759], [5.493, 10.185, 18.828], [8.62, 8.077, 24.761], [0.935, 4.576, 24.718], [6.18, 8.086, 24.691], [8.95, 2.823, 22.947], [7.389, 1.368, 20.361], [6.284, 9.92, 20.593], [5.11, 6.661, 16.852], [8.968, 8.192, 17.328], [5.46, 8.614, 16.421], [10.324, 8.05, 21.172], [6.222, 9.837, 22.737], [2.232, 6.327, 24.342], [8.649, 0.69, 17.566], [1.305, 9.794, 20.706], [9.04, 6.547, 16.0], [10.068, 1.074, 23.241], [8.978, 4.465, 19.273], [7.473, 9.828, 24.326], [9.981, 2.679, 19.221], [0.977, 9.828, 22.761], [4.974, 4.628, 21.1], [2.367, 4.829, 20.327], [2.232, 2.825, 24.341], [10.265, 4.709, 20.946], [10.065, 4.574, 23.244], [3.9, 1.23, 16.927], [7.473, 6.327, 24.328], [2.232, 9.827, 24.342], [8.95, 9.825, 22.945], [4.282, 0.357, 14.074], [10.355, 0.972, 21.183], [6.225, 2.826, 22.739], [9.147, 0.801, 19.571], [4.461, 2.783, 19.198], [3.206, 6.512, 17.587], [7.473, 2.824, 24.328], [3.38, 8.077, 24.758], [4.812, 4.579, 23.222], [3.777, 4.738, 18.872], [6.323, 6.189, 20.592], [0.977, 2.821, 22.759], [3.696, 2.828, 22.943], [9.374, 7.999, 19.272], [1.353, 6.524, 20.73], [0.665, 7.065, 18.939], [4.81, 8.081, 23.22], [4.813, 1.079, 23.221], [8.164, 6.513, 19.852], [0.936, 8.078, 24.719], [8.619, 4.574, 24.759], [7.068, 6.235, 16.462], [10.066, 8.077, 23.244], [7.241, 4.21, 20.168], [2.82, 9.612, 17.966], [2.274, 0.986, 20.166], [0.937, 1.078, 24.718], [8.623, 1.073, 24.76], [9.622, 5.387, 17.671], [8.95, 6.326, 22.949], [3.379, 4.578, 24.756], [7.94, 3.279, 17.556], [6.748, 4.128, 15.67], [2.01, 3.725, 14.85], [2.232, 3.895, 17.779], [0.621, 4.329, 16.412], [4.954, 2.987, 14.669], [3.832, 9.88, 15.906], [1.709, 7.88, 17.234], [7.314, 3.477, 13.452], [4.915, 4.481, 17.07], [8.094, 9.452, 19.898], [9.517, 2.895, 13.707], [9.051, 4.786, 15.096], [0.636, 6.508, 15.759], [10.089, 2.452, 16.068], [1.698, 7.084, 13.74], [4.651, 6.075, 14.928], [4.939, 0.972, 21.12], [6.057, 1.458, 13.676], [2.236, 8.731, 15.227], [2.442, 8.164, 20.804], [5.455, 2.722, 11.959], [0.046, 9.796, 19.155], [3.421, 3.574, 13.011], [7.501, 9.585, 16.361], [7.516, 4.458, 11.068], [9.138, 6.46, 11.828], [1.147, 2.925, 20.557], [2.922, 10.022, 12.54], [5.316, 6.204, 18.92], [3.552, 3.117, 16.219]]}, "run_times": ["melt and quench of 2 cells with the learned potential PET-MAD, 64 runs (174 atoms): 2,977 to 5,186 s each on 4 vCPUs (AMD EPYC, Intel Xeon).", "r²SCAN relaxation in VASP, 128 runs (174 atoms): 2,202 to 7,858 s each on 16 vCPUs (AMD EPYC, Intel Xeon).", "HSE06 single point in VASP, 4 runs (174 atoms): 1,638 to 2,605 s each on 16 vCPUs (AMD EPYC, Intel Xeon)."]}